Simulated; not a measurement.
{"stack_from_the_bottom_up": "Ir(111) | about 3 Si atoms per nm² | Ir(111)", "subject": "The electrical resistance and the adhesion of a join that holds foreign atoms, such as an etch, a precursor or the air leaves, as at the floor of a via in a chip's wiring.", "series": ["Conductors on both sides of about 3 Si atoms per nm² (what changes is the conductor)", "Si between two crystals of Ir(111) (what changes is its amount)", "About 3 foreign atoms per nm² between two crystals of Ir(111) (what changes is their element)"], "method": {"structure": "Plane-wave PAW r²SCAN in our DFT code, at 0 K, with a smooth cutoff centred on 570 eV and no spin–orbit coupling. The slab has 90 atoms and 58 Å², with vacuum beyond it and a dipole correction. Its crystals share one plane lattice, at which each bulk was relaxed along the normal. Each lead's outer planes keep that bulk's spacing, and the upper ones move as one block. The rest was relaxed with 12 k-points in the plane and 0.2 eV of Gaussian smearing, without spin.", "search": "The learned potentials PET-MAD-XS and PET-MAD proposed forms, in 1,215 relaxations and short anneals. Those varied each crystal's translation and twin, the foreign atoms' places, and the number of each lead's atoms at its face (by whole formula units), which come from or go to its bulk. 4 of 4 independent searches ended within 0.01 J/m² of PET-MAD's lowest. r²SCAN relaxed 12 forms, and the lowest that kept both leads' crystals whole is given. The faces, their orientation and the repeat were chosen, and the foreign atoms were kept at the join and from forming a gas's molecules, so their loss wasn't tried.", "resistance": "Landauer transmission at zero bias between two semi-infinite perfect crystals, from plane-wave PAW DFT in our DFT code, in r²SCAN, PBEsol, LAK (the meta-GGA of Lebeda, Aschebrock and Kümmel) and PBEsol+SOC (with spin–orbit coupling), all on one structure. The junction's potential comes from a slab of 180 atoms, with about 15 Å or more of each crystal, k-points that span 38 Å or more, a Gaussian smearing of 0.1 eV and no search for lower electronic states. Each crystal's potential comes from a bulk run of its own. The plane waves fade out smoothly around 570 eV in r²SCAN, 330 eV in PBEsol, 570 eV in LAK and 330 eV in PBEsol+SOC. The conductance per area, G, is averaged over the electrons' energies at 300 K, with the atoms at rest, and is summed over 464 inequivalent k-points in r²SCAN, which the program refined. With G₁ and G₂ the perfect crystals' ballistic conductances, the specific resistance is 1/G − (1/G₁ + 1/G₂)/2, a formula that takes the arriving electrons' directions to be randomised. 1 fΩ m² is 10⁻¹⁵ Ω m².", "adhesion": "The work of separation is the least that was found for a cut at the join, with the foreign atoms free to take any place on either face, so a fast crack may need more. The leads' atoms only relax after each such move, though that can rebuild a face. None comes from or goes to the bulk on parting, so the faces keep any vacancies of the join. The potentials relaxed 695 partings, and r²SCAN their best 6. Those came from two independent searches, whose works agreed within 0.01 J/m². They tried other places for the foreign atoms only in cuts that ran among them or within about a plane of the nearest, though then from any depth, and only relaxed the other cuts. Each half keeps the stack's plane lattice, and was shaken and relaxed by r²SCAN, with no other search for reconstructions. The energies are single points with 28 k-points and 0.15 eV of smearing, extrapolated to none, each with a search for lower electronic states, which tries other magnetic orders in r²SCAN only. PBEsol and RPBE use r²SCAN's structures, scaled evenly to their own mean volume of the two leads."}, "checks_and_errors": {"resistance": "This method missed its lab check. On sharp joins of 27 pairs of elemental metals, the main method differed from the resistances measured in cold, mostly sputtered multilayers by a factor of 1.8 on average, with 16 too high, and several off by over threefold. A magnet counted by a quarter of the sum of its two spins' resistances. Without the 4 pairs that mix most in those samples the mean factor was 1.6. Where two pairs' measurements differ by over 75%, it ordered them rightly 83% of the time. Through a layer of h-BN it was many orders of magnitude under the one measurement, whose transferred sheet may not have been in clean contact. We found no usable measurement for a conducting liner, a residue or a compound's join. As a second code, SIESTA with TBtrans repeated 88 of our smaller junctions in PBEsol, on the same structures and by the same formula. Of those, 53 had a liner or residue, and 81 were drawn at random. It gave no result on 2 more. It hadn't finished 2 more. Our DFT code's whole resistance differed from SIESTA's by a median 1.9%, and by at most 17%.", "adhesion": "Works of adhesion missed our lab check, on 12 similar pairs, nearly all with Cu. Clean cells at 0 K differed from the measurements, most of which were made hot, by 99% of their size on average (10 too high).", "our_tests_of_these_stacks": "In 12 stacks, longer leads with refined k-points moved the resistance by under 4%, but by 9% through graphene. In eight, denser k-points moved the work by under 1%. The structure is far less sure. Nearly tied forms have differed twofold in resistance. In ten such joins a repeat of 1.6 to 2 times the area, with nearly the same amount, changed the resistance by a median 11% and by up to 33%. It changed the work by a median 11% and by up to 43%, except that the weakest join's doubled. Those changes include any misses of the searches. In 12 drawn at random, a search of twice the effort from another seed ended over 0.01 J/m² lower twice and higher twice, by up to 0.09 J/m² (about 4% of a typical work). ", "limits": "A join with foreign atoms is in the lowest form that was found with the conductors' faces free to rearrange, and not as a process would leave it. Leads of one conductor are aligned or twinned, so their clean join has no ordinary grain boundary and little or no resistance, whereas two conductors' has its own. The repeat is too small for wide islands. Semilocal functionals can make an oxide or a halide conduct too well."}, "layers_in_r²SCAN": {"lower Ir": {"crystal": "fcc", "surface_cells": 9, "principal_strains_in_the_plane_percent": [0.0, 0.0], "strain_along_the_normal_percent": 0.0}, "Si": {"atoms": {"Si": 2}, "atoms_per_nm2": 3.5, "range_of_their_heights_A": 0.0}, "upper Ir": {"crystal": "fcc", "surface_cells": 9, "principal_strains_in_the_plane_percent": [0.0, 0.0], "strain_along_the_normal_percent": 0.0, "least_angle_between_its_closest_rows_and_those_of_the_crystal_below_deg": 0, "orientation": "the lower lead's"}, "the_conductor's_atoms_at_the_join_beyond_two_perfect_faces": -2}, "resistance": {"by_method": {"r²SCAN": {"specific_resistance_fOhm_m2": 0.313, "conductance_per_fOhm_m2": 1.185, "perfect_crystal's_ballistic_conductance_per_fOhm_m2": 1.89, "percent_of_channels_reflected": 37.1, "program's_estimate_of_the_k_sum's_error_in_the_conductance_percent": 0.8}, "PBEsol": {"specific_resistance_fOhm_m2": 0.306, "conductance_per_fOhm_m2": 1.199, "perfect_crystal's_ballistic_conductance_per_fOhm_m2": 1.9, "percent_of_channels_reflected": 36.7, "change_in_the_resistance_on_every_other_k_point_percent": 5.9}, "LAK": {"specific_resistance_fOhm_m2": 0.326, "conductance_per_fOhm_m2": 1.157, "perfect_crystal's_ballistic_conductance_per_fOhm_m2": 1.86, "percent_of_channels_reflected": 37.8, "change_in_the_resistance_on_every_other_k_point_percent": 5.7}, "PBEsol+SOC": {"specific_resistance_fOhm_m2": 0.337, "conductance_per_fOhm_m2": 1.125, "perfect_crystal's_ballistic_conductance_per_fOhm_m2": 1.81, "percent_of_channels_reflected": 37.9, "change_in_the_resistance_on_every_other_k_point_percent": 3.6}}, "range_across_methods_as_percent_of_their_mean": 9.5, "what_it_adds_to_a_via_of_10_by_10_nm_in_r²SCAN_ohm": 3.13}, "adhesion": {"the weakest cut": {"work_of_separation_J_m2": {"r²SCAN": 4.58, "PBEsol": 4.86, "RPBE": 3.75}, "Si_atoms_on_each_half": {"lower": 0, "upper": 2}, "outer_layers_of_each_relaxed_half_ending_at_its_face": {"lower": "9 Ir / 9 Ir", "upper": "9 Ir / 7 Ir + 2 Si"}, "work_functions_of_the_parted_faces_in_r²SCAN_eV": {"lower half": 5.54, "upper half": 5.38}}}, "other_low_forms": [{"upper_lead's_orientation": "turned by 180° about the normal from the given form's", "r²SCAN_energy_over_the_given_form_J_m2": 0.114, "r²SCAN_specific_resistance_fOhm_m2": 0.432}, {"r²SCAN_energy_over_the_given_form_J_m2": 0.117, "r²SCAN_specific_resistance_fOhm_m2": 0.286}], "with_copper_for_comparison": {"Cu(111) | about 3 Si atoms per nm² | Cu(111)": {"specific_resistance_fOhm_m2": {"r²SCAN": 0.135, "PBEsol": 0.127, "LAK": 0.147}, "work_of_separation_J_m2": {"r²SCAN": 2.9, "PBEsol": 3.07, "RPBE": 2.08}}}, "bonds_and_charges_in_r²SCAN": {"Si": {"its_atoms": {"Si": {"atoms": 2, "mean_bader_charge_e": 1.2}}, "their_neighbours": {"Si-Si": {"shortest_A": 3.0}, "Si-Ir": {"shortest_A": 2.54, "within_3.02_A": {"for_each_atom": 11.0, "mean_A": 2.67}}}, "the_leads'_atoms_within_its_range_of_heights": {"Ir": {"atoms": 3, "mean_bader_charge_e": -0.1}}, "the_leads'_atoms_that_it_touches_beyond_that_range": {"Ir": {"atoms": 14, "mean_bader_charge_e": -0.14}}}, "the leads' deeper relaxed planes": {"lower Ir": {"Ir": {"atoms": 13, "mean_bader_charge_e": 0.0}}, "upper Ir": {"Ir": {"atoms": 18, "mean_bader_charge_e": 0.0}}}, "net_bader_charge_e_per_nm2": {"Si": 4.2}}, "notes": ["From the bottom up, the repeat's layers of atoms around the Si are 9 Ir / 7 Ir + 2 Si / 9 Ir, with 2.2 and 2.2 Å between their mean heights. The plane there that the fewest bonds between the leads' atoms cross has 77% as many as in the lower crystal, counting a bond as fading from 2.8 to 3.13 Å.", "On parting, 2 Ir of the leads moved by over 1 Å (up to 2.7), and the work includes whatever that rebuilding gains."], "structure": {"about": "The relaxed slab. Its first 18 atoms and its next 18 are perfect crystal, which the lower and the upper lead continue.", "cell_A": [[8.1564, 0.0, 0.0], [-4.0782, 7.0637, 0.0], [0.0, 0.0, 33.0]], "atoms_A": [["Ir", 2.719, 3.139, 8.72], ["Ir", 1.359, 5.494, 8.72], ["Ir", 4.078, 0.785, 8.72], ["Ir", 5.438, 3.139, 8.72], ["Ir", 4.078, 5.494, 8.72], ["Ir", 6.797, 0.785, 8.72], ["Ir", 0.0, 3.139, 8.72], ["Ir", -1.359, 5.494, 8.72], ["Ir", 1.359, 0.785, 8.72], ["Ir", 1.359, 3.924, 6.5], ["Ir", 0.0, 6.279, 6.5], ["Ir", 2.719, 1.57, 6.5], ["Ir", 4.078, 3.924, 6.5], ["Ir", 2.719, 6.279, 6.5], ["Ir", 5.438, 1.57, 6.5], ["Ir", -1.359, 3.924, 6.5], ["Ir", -2.719, 6.279, 6.5], ["Ir", 0.0, 1.57, 6.5], ["Ir", 0.008, 4.7, 24.231], ["Ir", -1.352, 7.054, 24.231], ["Ir", 1.367, 2.345, 24.231], ["Ir", 2.727, 4.7, 24.231], ["Ir", 1.367, 7.054, 24.231], ["Ir", 4.086, 2.345, 24.231], ["Ir", -2.711, 4.7, 24.231], ["Ir", -4.07, 7.054, 24.231], ["Ir", -1.352, 2.345, 24.231], ["Ir", 1.367, 3.915, 26.451], ["Ir", 0.008, 6.269, 26.451], ["Ir", 2.727, 1.56, 26.451], ["Ir", 4.086, 3.915, 26.451], ["Ir", 2.727, 6.269, 26.451], ["Ir", 5.445, 1.56, 26.451], ["Ir", -1.352, 3.915, 26.451], ["Ir", -2.711, 6.269, 26.451], ["Ir", 0.008, 1.56, 26.451], ["Ir", 6.537, 0.932, 15.357], ["Ir", 4.08, 5.482, 15.364], ["Ir", 1.373, 0.788, 15.364], ["Ir", -0.005, 3.129, 15.367], ["Ir", -1.354, 5.49, 15.366], ["Ir", 1.366, 5.499, 15.365], ["Ir", 2.987, 2.986, 15.375], ["Ir", 5.438, 1.569, 13.069], ["Ir", 4.085, 3.919, 13.135], ["Ir", 2.702, 6.288, 13.176], ["Ir", -0.018, 1.578, 13.177], ["Ir", -1.368, 3.919, 13.167], ["Ir", -2.727, 6.283, 13.151], ["Ir", 2.729, 1.566, 13.135], ["Ir", 1.373, 3.913, 13.182], ["Ir", 0.0, 6.286, 13.166], ["Ir", 4.071, 2.358, 10.909], ["Ir", 2.716, 4.712, 10.92], ["Ir", 5.432, -0.002, 10.908], ["Ir", -1.359, 2.359, 10.908], ["Ir", -2.715, 4.708, 10.923], ["Ir", -0.002, -0.001, 10.932], ["Ir", 1.355, 2.353, 10.92], ["Ir", 0.004, 4.705, 10.908], ["Ir", 2.721, -0.005, 10.923], ["Ir", -0.005, 0.002, 17.548], ["Ir", -1.36, 2.35, 17.597], ["Ir", -2.709, 4.692, 17.564], ["Ir", 2.737, -0.004, 17.563], ["Ir", 1.386, 2.336, 17.554], ["Ir", 0.017, 4.696, 17.579], ["Ir", 5.44, -0.002, 17.596], ["Ir", 4.086, 2.347, 17.662], ["Ir", 2.746, 4.693, 17.554], ["Ir", -2.713, 6.274, 19.811], ["Ir", 0.013, 1.562, 19.801], ["Ir", -1.352, 3.923, 19.801], ["Ir", 0.004, 6.27, 19.802], ["Ir", 2.729, 1.556, 19.816], ["Ir", 1.373, 3.915, 19.79], ["Ir", 2.731, 6.268, 19.801], ["Ir", 5.455, 1.558, 19.82], ["Ir", 4.093, 3.919, 19.817], ["Ir", -1.351, 5.487, 22.038], ["Ir", 1.366, 0.782, 22.015], ["Ir", 0.009, 3.135, 22.034], ["Ir", 1.364, 5.484, 22.034], ["Ir", 4.089, 0.774, 22.038], ["Ir", 2.726, 3.132, 22.04], ["Ir", 4.082, 5.484, 22.014], ["Ir", 6.812, 0.773, 22.038], ["Ir", 5.45, 3.131, 22.038], ["Si", 5.511, 3.256, 15.365], ["Si", 4.012, 0.661, 15.364]]}, "run_times": ["r²SCAN relaxation of a bulk crystal, in our DFT code (1 atoms): 6 s on 8 vCPUs (AMD EPYC).", "r²SCAN relaxation of the bulk crystals on their common plane lattice, in our DFT code (1 atoms): 10 s on 8 vCPUs (AMD EPYC).", "search for the stack's forms with the learned potentials PET-MAD-XS and PET-MAD, 4 runs (90 atoms): 1,385 to 1,847 s each on 16 vCPUs (AMD EPYC, Intel Xeon).", "r²SCAN relaxation of the stack, in our DFT code, 12 runs (89 to 90 atoms): 461 to 1,151 s each on 16 vCPUs (AMD EPYC, Intel Xeon).", "r²SCAN single point of a strained bulk crystal, in our DFT code (1 atoms): 11 s on 8 vCPUs (AMD EPYC).", "r²SCAN single point, in our DFT code, 5 runs (36 to 90 atoms): 680 to 4,551 s each on 16 vCPUs (AMD EPYC, Intel Xeon).", "search for the weakest cut with the learned potentials PET-MAD-XS and PET-MAD, 2 runs (90 atoms): 171 to 196 s each on 16 vCPUs (AMD EPYC).", "r²SCAN relaxation of one of the parted halves, in our DFT code, 12 runs (36 to 54 atoms): 88 to 561 s each on 16 vCPUs (AMD EPYC, Intel Xeon).", "PBEsol relaxation of a bulk crystal, in our DFT code (1 atoms): 5 s on 8 vCPUs (AMD EPYC).", "PBEsol single point, in our DFT code, 3 runs (36 to 90 atoms): 473 to 1,083 s each on 16 vCPUs (AMD EPYC, Intel Xeon).", "RPBE relaxation of a bulk crystal, in our DFT code (1 atoms): 5 s on 8 vCPUs (AMD EPYC).", "RPBE single point, in our DFT code, 3 runs (36 to 90 atoms): 305 to 6,284 s each on 16 vCPUs (AMD EPYC, Intel Xeon).", "r²SCAN transmission in our DFT code, 4 runs (180 atoms): 105 to 338 s each on one H100.", "PBEsol transmission in our DFT code (180 atoms): 93 s on one H100.", "LAK transmission in our DFT code (180 atoms): 115 s on one H100.", "PBEsol+SOC transmission in our DFT code (180 atoms): 421 s on one H100."]}